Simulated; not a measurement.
{"formula": "NaOH", "space_group": "Cmcm", "property": "Bader charges", "method": {"name": "r²SCAN+rVV10, with Bader's analysis of the density", "program": "our DFT code", "known_error": "In our tests on over 100 crystals, our DFT code's and VASP's mean charges of an element differed by 0.01 e in the median, and by about 0.3 e at most, in perchlorates, where our DFT code's match a calculation with all the electrons."}, "notes": ["A Bader charge is not an oxidation state: in a salt it's usually smaller, and in an alloy it also counts how the atoms share the space.", "Our own script averages the atoms' charges, and gives any maximum of the density on a bond between two like atoms of a non-metal or metalloid to those atoms.", "The remaining notes are on the crystal's structure and ground state.", "A real form can lie above another if it is made at high pressure or temperature. DFT can also misrank two forms, as r²SCAN puts rutile above anatase, and hcp Co above bcc.", "The gap in r²SCAN+rVV10 is typically 20 to 30% too narrow, by our tests."], "structure": {"cell": {"a": 3.368, "b": 10.839, "c": 3.357}, "sites": [["Na", "4c", 0, 0.1597, 0.25], ["O", "4c", 0, 0.3697, 0.25], ["H", "4c", 0, 0.4585, 0.25]], "relaxed_in": "r²SCAN+rVV10", "starting_structure": "a calculated one from the Materials Project"}, "values": {"mean_charges_e": {"Na": 0.87, "O": -1.37, "H": 0.5}, "mean_basin_volumes_Å3": {"Na": 8.5, "O": 19.2, "H": 2.9}}, "ground_state": {"method": "r²SCAN+rVV10", "program": "our DFT code", "energy_above_hull_meV_per_atom": 12, "magnetic_order": "none"}, "notes_on_the_results": {"notes": ["The remaining notes are on the crystal's structure and ground state.", "The crystal lies 12 meV per atom above another structure of this formula, one from the Materials Project in space group Pbcm."]}, "run_times": {"this_property": ["Our DFT code, r²SCAN+rVV10 single point with Bader charges (6 atoms, 648 k-points): 9 s on 4 vCPUs (AMD EPYC)."]}}